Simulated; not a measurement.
{"material": "amorphous Nb₀.₉Hf₀.₁O₂.₄₅ on Ge", "family": "amorphous insulators on silicon, germanium and other cubic channels", "design": {"channel": "Ge", "host": "Nb", "guest": "Hf", "share": 0.1, "nitrogen": 0}, "what": "one cell of amorphous Nb₀.₉Hf₀.₁O₂.₄₅", "formula": "Hf3Nb26O71", "method": "Quenched from the melt with the learned potential PET-MAD, which also gave the vibrations, and relaxed with its cell in r²SCAN (our DFT code). The gap with vibrations is from one snapshot, so its difference from the gap at rest is noisy. A gap is at Γ. It passes over one filled level for every 20 anions, and up to as many empty ones that are spread over fewer than ten atoms. Our DFT code is version 0.2.0, and VASP is version 6.6.1, in our patched build r10. PET-MAD gives forces in two ways, as the gradient of its energy and by a quicker direct prediction, which needn't agree with it. This cell was quenched with the gradient, and the glasses in the method's own check against measurements with the direct forces. The optical permittivity is from r²SCAN in VASP.", "check_against_measurements": {"summary": "This method failed its check, against internal photoemission from one group on 12 channels and photoemission from seven groups on silicon. Between channels, a change in the insulator's conduction edge over the channel's valence edge was 0.68 eV off (root mean square), where 0.5 was allowed and predicting no change gives 0.70. A change of insulator was 0.69 eV off for electrons, against 0.64, and 0.87 for holes, against 0.92. Without silica, both were about twice as far off as predicting no change. Against internal photoemission, the conduction edges of insulators other than silica lay 0.5 eV too low on silicon, on average, and 0.5 eV too high on germanium. Barriers for holes were 0.7 eV too high on average, and Al₂O₃'s and HfO₂'s on silicon 0.9 to 2.3 eV too high. Nine of the alloy channels weren't compared, SiGe among them. The channel's gap, which the barrier for electrons subtracts, is unchecked, as are the density, the permittivity and the bonds.", "properties": {}}, "caveats": ["By our own rule, a cell is partly crystallised if its cations' strongest Bragg peak is over half a perfect crystal's. Glassy ones have 0.15 to 0.4 of it, and some lie between.", "The hybrid's gaps of these glasses can miss those of real films by about 2 eV either way. Silica's is 9.9 eV against a measured 8.9 (Afanas'ev and Stesmans, 2000)."], "quench_ps": 13.8, "partly_crystallised": false, "density_g_cm3": 3.993, "optical_permittivity_zz": 4.032, "gap_ev": {"r2scan": 3.348, "hse06": 4.349, "dielectric_dependent_pbe0": 5.093, "dielectric_dependent_pbe0_with_vibrations": 4.867}, "cations": {"Hf": {"anions_around": 5.333, "median_bond_angstrom": 2.036}, "Nb": {"anions_around": 5.269, "median_bond_angstrom": 1.941}}, "largest_force_left_ev_angstrom": 0.031, "structure_from_learned_potential": {"lattice_angstrom": [[11.943, 0.0, 0.0], [0.0, 11.943, 0.0], [0.0, 0.0, 11.943]], "sites_fractional": [["O", 0.338, 0.0804, 0.9556], ["Nb", 0.4337, 0.5687, 0.637], ["Nb", 0.2034, 0.1104, 0.022], ["Nb", 0.1759, 0.4205, 0.1078], ["O", 0.8948, 0.1038, 0.8335], ["O", 0.8247, 0.2065, 0.6136], ["O", 0.7122, 0.0104, 0.7071], ["Nb", 0.0571, 0.8754, 0.503], ["Nb", 0.9953, 0.7267, 0.7775], ["O", 0.0109, 0.0227, 0.4229], ["O", 0.7699, 0.043, 0.468], ["O", 0.0827, 0.3988, 0.2355], ["Nb", 0.0215, 0.2027, 0.7822], ["Nb", 0.3895, 0.1621, 0.4052], ["O", 0.2328, 0.4939, 0.4559], ["O", 0.1918, 0.9302, 0.9823], ["O", 0.8941, 0.8423, 0.8142], ["O", 0.8805, 0.4299, 0.3914], ["Nb", 0.2829, 0.7855, 0.3386], ["O", 0.5885, 0.8719, 0.4084], ["Nb", 0.8661, 0.444, 0.0536], ["Hf", 0.6473, 0.7202, 0.4776], ["O", 0.3532, 0.8675, 0.4697], ["O", 0.0604, 0.7459, 0.6412], ["O", 0.7204, 0.8308, 0.569], ["O", 0.0179, 0.1592, 0.2436], ["O", 0.313, 0.6551, 0.6126], ["O", 0.6737, 0.3029, 0.4479], ["O", 0.4504, 0.495, 0.4953], ["Nb", 0.3344, 0.9113, 0.9177], ["O", 0.7226, 0.965, 0.9512], ["O", 0.3521, 0.6445, 0.342], ["Nb", 0.6059, 0.5972, 0.1822], ["O", 0.5562, 0.6581, 0.598], ["O", 0.1557, 0.9059, 0.3577], ["O", 0.2206, 0.7737, 0.1922], ["O", 0.645, 0.7527, 0.9138], ["Nb", 0.3801, 0.4788, 0.3495], ["O", 0.4062, 0.8637, 0.2612], ["O", 0.2253, 0.1549, 0.3768], ["O", 0.399, 0.3133, 0.3827], ["O", 0.488, 0.9117, 0.9747], ["Nb", 0.3421, 0.9525, 0.6009], ["O", 0.4603, 0.6156, 0.7973], ["O", 0.6442, 0.6674, 0.3134], ["O", 0.7998, 0.3917, 0.9264], ["Nb", 0.8023, 0.3287, 0.5053], ["O", 0.5075, 0.4943, 0.2571], ["O", 0.5311, 0.0744, 0.4326], ["Hf", 0.6397, 0.9715, 0.5514], ["O", 0.168, 0.2848, 0.768], ["O", 0.5513, 0.5436, 0.0212], ["O", 0.5583, 0.7392, 0.1196], ["O", 0.2907, 0.4491, 0.2116], ["O", 0.4109, 0.09, 0.2674], ["O", 0.1702, 0.7251, 0.4548], ["O", 0.3141, 0.7591, 0.9683], ["O", 0.0185, 0.7916, 0.0871], ["O", 0.7455, 0.5435, 0.1402], ["Nb", 0.5165, 0.9649, 0.2972], ["O", 0.9463, 0.3428, 0.7745], ["O", 0.9178, 0.2248, 0.43], ["O", 0.4949, 0.9406, 0.6315], ["O", 0.9234, 0.6271, 0.2524], ["O", 0.9177, 0.5877, 0.7646], ["Nb", 0.8927, 0.7075, 0.1179], ["Nb", 0.8998, 0.089, 0.533], ["Nb", 0.5839, 0.6121, 0.8892], ["O", 0.0154, 0.4153, 0.031], ["O", 0.239, 0.4408, 0.941], ["Nb", 0.9112, 0.6094, 0.4133], ["O", 0.1526, 0.5276, 0.7049], ["O", 0.1904, 0.038, 0.1648], ["Nb", 0.6214, 0.8624, 0.0411], ["O", 0.1012, 0.7223, 0.8846], ["Nb", 0.2336, 0.4225, 0.7892], ["O", 0.6902, 0.5315, 0.8084], ["O", 0.943, 0.9436, 0.5962], ["Nb", 0.1733, 0.7388, 0.0452], ["O", 0.3716, 0.4312, 0.7145], ["O", 0.2076, 0.262, 0.0767], ["Nb", 0.1247, 0.0643, 0.3048], ["O", 0.8946, 0.6053, 0.0014], ["O", 0.1595, 0.59, 0.0774], ["O", 0.7778, 0.6147, 0.4845], ["O", 0.1766, 0.9261, 0.5879], ["O", 0.6105, 0.9648, 0.1738], ["O", 0.8442, 0.3365, 0.1666], ["Nb", 0.8056, 0.9782, 0.8221], ["O", 0.035, 0.1401, 0.6484], ["O", 0.0942, 0.1339, 0.9134], ["O", 0.782, 0.4304, 0.6327], ["Nb", 0.8323, 0.4586, 0.7744], ["Nb", 0.1659, 0.5931, 0.5477], ["Hf", 0.9542, 0.3107, 0.2854], ["O", 0.0157, 0.5522, 0.5169], ["O", 0.3443, 0.102, 0.5533], ["O", 0.9535, 0.7598, 0.4356], ["O", 0.3194, 0.9163, 0.7649], ["O", 0.7733, 0.8014, 0.1105]]}, "structure_after_r2scan": {"lattice_angstrom": [[12.316, 0.197, 0.112], [0.197, 11.765, 0.321], [0.112, 0.321, 11.744]], "sites_fractional": [["O", 0.3166, 0.0841, 0.9512], ["Nb", 0.4382, 0.5477, 0.6397], ["Nb", 0.1873, 0.1155, 0.0276], ["Nb", 0.1823, 0.429, 0.1135], ["O", 0.8913, 0.0937, 0.8222], ["O", 0.8101, 0.2041, 0.6076], ["O", 0.712, 0.011, 0.6945], ["Nb", 0.0601, 0.8768, 0.5181], ["Nb", 0.9908, 0.715, 0.795], ["O", 0.0102, 0.0264, 0.4306], ["O", 0.7666, 0.0346, 0.4614], ["O", 0.0861, 0.4109, 0.2395], ["Nb", 0.0184, 0.1978, 0.7789], ["Nb", 0.3846, 0.1569, 0.4022], ["O", 0.2436, 0.4799, 0.464], ["O", 0.1857, 0.9236, 0.9854], ["O", 0.8856, 0.8309, 0.8245], ["O", 0.8879, 0.4417, 0.3955], ["Nb", 0.2781, 0.7896, 0.3385], ["O", 0.587, 0.8591, 0.4081], ["Nb", 0.8777, 0.4575, 0.0417], ["Hf", 0.6536, 0.7075, 0.4853], ["O", 0.3528, 0.8799, 0.4604], ["O", 0.0491, 0.7521, 0.6557], ["O", 0.7098, 0.8202, 0.5803], ["O", 0.0242, 0.1732, 0.2438], ["O", 0.3228, 0.641, 0.6139], ["O", 0.6761, 0.3264, 0.4311], ["O", 0.4551, 0.484, 0.4905], ["Nb", 0.3305, 0.9153, 0.9243], ["O", 0.7093, 0.9736, 0.9378], ["O", 0.3434, 0.6411, 0.3417], ["Nb", 0.6232, 0.5989, 0.1839], ["O", 0.5626, 0.6313, 0.5998], ["O", 0.1543, 0.9073, 0.3658], ["O", 0.2085, 0.7774, 0.1986], ["O", 0.6202, 0.7651, 0.9084], ["Nb", 0.3889, 0.4797, 0.346], ["O", 0.4034, 0.8534, 0.2541], ["O", 0.2247, 0.1552, 0.379], ["O", 0.4033, 0.3078, 0.3756], ["O", 0.4781, 0.9226, 0.9831], ["Nb", 0.3437, 0.9481, 0.602], ["O", 0.4655, 0.587, 0.8004], ["O", 0.6607, 0.6478, 0.3229], ["O", 0.8082, 0.3968, 0.9224], ["Nb", 0.7963, 0.3373, 0.4994], ["O", 0.5117, 0.5015, 0.2529], ["O", 0.5245, 0.0662, 0.4272], ["Hf", 0.6346, 0.964, 0.5479], ["O", 0.1623, 0.2744, 0.7798], ["O", 0.5751, 0.5421, 0.023], ["O", 0.5705, 0.7401, 0.1285], ["O", 0.2978, 0.4435, 0.2097], ["O", 0.4011, 0.0819, 0.2652], ["O", 0.1788, 0.7257, 0.4691], ["O", 0.3158, 0.7593, 0.98], ["O", 0.0135, 0.7988, 0.082], ["O", 0.7669, 0.5685, 0.1274], ["Nb", 0.5059, 0.9542, 0.2965], ["O", 0.9385, 0.3347, 0.7595], ["O", 0.904, 0.2264, 0.4225], ["O", 0.4916, 0.9278, 0.6295], ["O", 0.9231, 0.6452, 0.2522], ["O", 0.9294, 0.5739, 0.7526], ["Nb", 0.8886, 0.7177, 0.107], ["Nb", 0.8849, 0.0866, 0.5302], ["Nb", 0.5866, 0.6151, 0.8845], ["O", 0.0206, 0.4237, 0.0249], ["O", 0.2443, 0.4382, 0.9428], ["Nb", 0.9237, 0.6207, 0.4153], ["O", 0.1569, 0.5209, 0.7109], ["O", 0.1832, 0.0315, 0.1711], ["Nb", 0.6166, 0.8742, 0.0333], ["O", 0.1053, 0.7217, 0.8879], ["Nb", 0.2364, 0.4072, 0.7939], ["O", 0.7055, 0.5557, 0.8061], ["O", 0.9375, 0.9464, 0.6087], ["Nb", 0.1697, 0.7505, 0.0455], ["O", 0.3703, 0.4094, 0.7151], ["O", 0.1973, 0.2624, 0.0793], ["Nb", 0.1225, 0.0707, 0.3126], ["O", 0.9081, 0.624, 0.9812], ["O", 0.1602, 0.5934, 0.08], ["O", 0.799, 0.6274, 0.4985], ["O", 0.18, 0.9238, 0.5933], ["O", 0.5993, 0.9651, 0.172], ["O", 0.8502, 0.3552, 0.1669], ["Nb", 0.8034, 0.9741, 0.8114], ["O", 0.0299, 0.1438, 0.6423], ["O", 0.0717, 0.1289, 0.9289], ["O", 0.7664, 0.4304, 0.6305], ["Nb", 0.8308, 0.4601, 0.7652], ["Nb", 0.1765, 0.581, 0.5504], ["Hf", 0.9565, 0.3246, 0.2855], ["O", 0.0324, 0.5517, 0.5096], ["O", 0.3458, 0.1028, 0.5595], ["O", 0.9697, 0.7683, 0.4377], ["O", 0.3201, 0.9134, 0.7696], ["O", 0.7711, 0.8147, 0.0944]]}, "run_times": ["r²SCAN and HSE06 on the channel's crystal in our DFT code (8 atoms): 44 s on 16 vCPUs (Intel Xeon).", "melt and quench of the insulator on the channel with PET-MAD, 10 runs (228 atoms): 1,002 to 1,416 s each on 16 vCPUs (AMD EPYC).", "r²SCAN relaxation of the stack in our DFT code, 10 runs (228 atoms): 453 to 1,365 s each on 16 vCPUs (AMD EPYC, Intel Xeon).", "melt, quench and vibrations of the glass with PET-MAD, on its energy's gradient, 6 runs (100 atoms): 2,597 to 3,628 s each on 4 vCPUs (AMD EPYC, Intel Xeon).", "r²SCAN relaxation of the glass in our DFT code, 6 runs (100 atoms): 145 to 1,783 s each on 16 vCPUs (AMD EPYC, Intel Xeon).", "levels of the glass in our DFT code, once with HSE06 and twice with dielectric-dependent PBE0, 6 runs (100 atoms): 257 to 800 s each on 16 vCPUs (AMD EPYC, Intel Xeon)."]}